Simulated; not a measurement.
{"title": "Selective deposition: the packing of a layer of IiPr [1,3-diisopropylimidazol-2-ylidene] on amorphous Al₂O₃ with 7.2 OH per nm²", "series": [{"series": "Selective deposition: a layer of IiPr [1,3-diisopropylimidazol-2-ylidene] on each surface", "what_changes": "the surface"}, {"series": "Selective deposition: a layer of each inhibitor on amorphous Al₂O₃ with 7.2 OH per nm²", "what_changes": "the inhibitor"}], "layer": "a layer of whole IiPr molecules", "equation": "IiPr → IiPr*", "notation": "A star marks what is bound to the surface.", "method": {"slab": "The slab was cut from a glass that the learned potential PET-MAD-S 1.6 quenched from the melt, and that r²SCAN+rVV10 relaxed to zero stress. Its lower part is held, and carries three split water molecules. That potential placed the water, and annealed the slab, and r²SCAN+rVV10 then chose among several forms. For this record DFT relaxed all but the 52 held atoms of the slab's 111 (Al₃₆H₁₄O₆₁), in a periodic cell of 10.36 by 10.70 Å at 90° (1.11 nm²) that is 30 Å high.", "dft": "Plane-wave PAW DFT, with a cutoff of 540 eV (around which the plane waves fade out), the Γ point alone, Gaussian smearing of 0.01 eV and a dipole correction. Each gas is one molecule in a box, at the same cutoff. Structures were converged on r²SCAN+rVV10's own forces, nearly always to 0.04 eV/Å, and to 0.1 unless a doubt says otherwise, by our optimiser, in which a learned potential only chooses the next point. Each energy is then a single point with a search for lower electronic states, magnetic ones included. The values in HSE06-D3(BJ), optB88-vdW, rev-vdW-DF2 and ωB97M-V are such single points on r²SCAN+rVV10's structures, and not those methods' own minima or saddles.", "form": "Its form is the adsorbed molecule's, with no further reaction. Our rule on r²SCAN+rVV10's rates picked it as the likeliest to last, of the forms that were calculated.", "search": "Molecules were added one at a time, from 213 starts in all, which the potential PET-MAD (PET-MAD-S 1.6, learned from r²SCAN without spin), with D3(BJ) added, relaxed and ranked. The molecules could change their sites, and evenly spaced starts were tried too. The best were also annealed from 450 K with a second learned potential. At each listed coverage DFT took a few steps from the best few of each search, and relaxed the lowest. A lower packing may exist."}, "known_errors": ["This method's transition states missed our check against measurements: r²SCAN+rVV10 put 18 of 19, mostly of small molecules on silicon and metals, lower against the gas than experiments do, and was off by 0.38 eV on average (76% of their mean size, or 3.7 decades in a rate at 250 °C), and rev-vdW-DF2 by 0.30 eV (59%). A second check judged r²SCAN+rVV10's mean errors by pass marks that we fixed beforehand. Its measurements are mostly of small molecules, and its desorptions mostly of weakly bound ones, near 200 K. The 55 free-energy barriers to desorption from metals were 22% off, mostly too high, which passes, but is no better than guessing one value for all (rev-vdW-DF2 was 30% off, mostly too low, and misses). Without Au and Ag r²SCAN+rVV10's error is 32%, which would miss. The 31 on bare oxides and graphite were 18% off, which passes (rev-vdW-DF2 was 29% off, and misses). The 20 prefactors of desorption were 1.5 decades off, mostly too high, which only just passes, but is no better than guessing one value for all. The 16 free-energy barriers to a first reaction on metals were 26% off, mostly too low, which misses (rev-vdW-DF2 was 26% off, mostly too low, and misses). The 14 free-energy barriers to a layer's decomposition on metals were 51% off, mostly too high, which misses, and is no better than guessing one value for all (rev-vdW-DF2 was 50% off, and misses). The worst was four times too high, in a perfect layer that left its fragments no free site, and 3 more layers gave no value. The 10 chances that a precursor reacts at a collision were 4.2 decades off, too high in 8, which misses, and is no better than guessing one value for all (rev-vdW-DF2 was 4.0 decades off, too high in 8, and misses). About half of those references are our estimates from the dose that saturates a face, whereas the calculation is for its best site. The 12 chances that H₂ or CH₄ reacts at a collision with a metal were 1.6 decades off, too high in 12, which passes (rev-vdW-DF2 was 1.0 decades off, too high in 10, and passes). The 43 full layers' densities were 27% off, which misses. On metals the outcome was right for 42 of 43 molecules that react on heating, and 18 of 27 that leave whole, which misses. Another 5 of its slowest cases hadn't ended. No rate was checked for a precursor of Mo, Ru or Hf, on a native oxide, or for any precursor on a layer.", "Of 30 random early layers that were searched again, twice as hard and from another seed, 28 (nine on conductors) were compared in r²SCAN+rVV10, as the other two had since been given another form. The full layer's count changed in 10 (36%), by one molecule in seven and by two in three, so its density is rough. At the same coverage the mean energy of adding moved by 0.05 eV on average (4% of its mean size), either way. The first molecule's moved by over 0.1 eV in five, and by 0.69 eV (32%) at most.", "This is one patch of 1.1 nm² of one glass, whose sites differ from each other and from other patches'.", "Every molecule takes one form, that of the first on the clean face, and counts only if it lies about as close to the face as that. Later reactions, such as further bonds to the face or cross-links, are left out, as are the barriers to adding each molecule. The cell holds a whole number of molecules, so the density comes in steps of 0.90 per nm². A real layer has disorder and gaps that so small a cell can't show.", "Energies are electronic ones, extrapolated to no smearing, with no zero-point, thermal or entropy terms and no spin–orbit coupling. They hold for this slab and coverage, and the slab's size wasn't varied for this case.", "These are calculated steps on ideal slabs, and no forecast of whether or where a film grows, even where the methods agree. A rule that we built on such steps called 22 of 50 published cases of selective deposition rightly (44%), where always saying “no selectivity” gets 25.", "The Al₂O₃ slab isn't in its lowest form. The values here count from the slab as it was prepared, unless they say otherwise."], "doubts": ["Some of these results are doubtful; see the notes after them."], "coverages": {"about": "An energy of adding is the equation's, for each molecule that was added since the row before, and is negative where that is favourable. Heights are those of each molecule's top atom above the clean face's four highest heavy atoms. The hidden share and the widest opening (a circle's diameter) are of the molecules' van der Waals spheres, seen from straight above. The spacing is the mean distance to the nearest molecule's foot. Charges are Bader's, for each molecule's largest fragment. All but the energies are r²SCAN+rVV10's.", "in_order": [{"molecules": 0, "per_nm2": 0.0, "protons_on_the_face": {"O–H": 8}, "dipole_e_Å": -0.24, "levels_from_the_vacuum_eV": {"highest_filled": -6.73, "lowest_empty": -2.13}}, {"molecules": 1, "per_nm2": 0.9, "is": "the full layer", "energy_of_adding_eV": {"r²SCAN+rVV10": -2.02, "rev-vdW-DF2": -1.91, "optB88-vdW": -2.22, "HSE06-D3(BJ)": -2.05, "ωB97M-V": -2.1}, "bonds_to_the_face": {"C–Al": {"for_each_molecule": 1.0, "mean_Å": 2.12}}, "heights_Å": [4.1], "spacing_Å": 10.4, "hidden_share": 0.46, "widest_opening_Å": 5.3, "charge_e": 0.03, "protons_on_the_face": {"O–H": 8}, "dipole_e_Å": 0.57, "levels_from_the_vacuum_eV": {"highest_filled": -5.49, "lowest_empty": -0.88}}, {"molecules": 2, "per_nm2": 1.8, "is": "one more than the full layer", "bonds_to_the_face": {"C–Al": {"for_each_molecule": 1.0, "mean_Å": 2.2}}, "heights_Å": [4.1, 4.4], "spacing_Å": 4.6, "hidden_share": 0.85, "widest_opening_Å": 2.0, "charge_e": 0.02, "protons_on_the_face": {"O–H": 8}, "dipole_e_Å": 0.96, "levels_from_the_vacuum_eV": {"highest_filled": -4.57, "lowest_empty": -0.32}}]}, "full_layer": {"criterion": "By our own criterion the layer is full once further molecules would each gain over 0.5 eV less than the first, on average. That is the least limit that we use.", "molecules": 1, "per_nm2": 0.9, "count_by_each_method_among_the_listed_coverages": {"r²SCAN+rVV10": 1, "rev-vdW-DF2": 1, "optB88-vdW": 1, "HSE06-D3(BJ)": 1, "ωB97M-V": 1}}, "values": [{"quantity": "the energy of adding the first molecule", "eV": {"r²SCAN+rVV10": -2.02, "rev-vdW-DF2": -1.91, "optB88-vdW": -2.22, "HSE06-D3(BJ)": -2.05, "ωB97M-V": -2.1}, "agreement": "The slab's 5 methods with dispersion agree on the sign, and span 0.31 eV, or 15% of r²SCAN+rVV10's value."}], "desorption": {"about": "Rates are by transition-state theory, from each named method's energies on r²SCAN+rVV10's structures, with a value for each temperature. The spread is the range of the methods' logarithms. rev-vdW-DF2 and optB88-vdW are close kin, so their agreement shows little. Gases are ideal, with their translation, rigid rotation, symmetry number and spin. Calculated vibrations are r²SCAN+rVV10's harmonic ones, of the whole molecule and of the surface's light atoms that it engages. A small imaginary one counts as real, and any under 50 cm⁻¹ is raised to that. Every site is taken to cover 0.2 nm², to match the calculated one, to ignore its neighbours and to trap each molecule that strikes it while it's empty. Desorption follows from that by detailed balance. “At once” marks a constant over kT/h, about 10¹³ s⁻¹, where this theory fails and no spread is given. Tunnelling, other conformers and a weakly bound molecule's free gliding are left out, so the spread isn't the whole error. These are single steps on an ideal face, and not rates of growth. The rates below, of a molecule alone and from the full layer, both take the vibrations of a lone molecule on the clean face.", "celsius": [150, 250, 350, 450], "log10_per_second_alone": {"r²SCAN+rVV10": [-3.3, 1.0, 3.9, 5.9], "rev-vdW-DF2": [-2.0, 2.1, 4.8, 6.7], "optB88-vdW": [-5.7, -1.0, 2.2, 4.5], "HSE06-D3(BJ)": [-3.7, 0.7, 3.6, 5.7], "ωB97M-V": [-4.2, 0.3, 3.3, 5.4], "spread": [3.7, 3.1, 2.6, 2.2]}}, "structure": {"about": "The full layer as r²SCAN+rVV10 relaxed it, in Å, without the hydrogens on carbon. The vacuum lies along +z.", "cell_in_the_plane": [[10.36, 0.0], [-0.07, 10.7]], "molecules": ["C 3.48 5.67 18.49; C 4.59 4.98 17.71; C 4.35 3.49 17.56; N 5.90 5.20 18.34; C 7.09 5.39 17.69; N 8.01 5.38 18.70; C 9.47 5.56 18.57; C 9.84 7.00 18.92; C 10.20 4.57 19.46; C 7.41 5.21 19.92; C 6.08 5.09 19.70"], "atoms_of_the_face_that_they_are_bonded_to": "Al 7.52 5.58 15.63"}, "notes_on_the_results": {"doubts": ["The layer that we call full hides 46% of the face, not counting the face's own groups, and has an opening 5.3 Å wide. One more molecule can be added, and only our criterion on its energy stops the layer there."]}, "run_times": ["search for a layer's packing with the learned potential PET-MAD and D3(BJ), 3 runs (138 to 192 atoms): 848 to 1,437 s each on 32 vCPUs (AMD EPYC).", "r²SCAN+rVV10 relaxation, with the learned potential PET-MAD choosing the steps, 2 runs (111 atoms): 24 to 57 s each on 16 vCPUs (AMD EPYC).", "r²SCAN+rVV10 single point, with a search for lower electronic states, 4 runs (111 to 165 atoms): 44 to 53 s each on 16 vCPUs (AMD EPYC).", "anneals by molecular dynamics, and relaxations with a learned potential, and not DFT, 2 runs (138 to 165 atoms): 119 to 150 s each on one shared H100.", "r²SCAN+rVV10 start of a relaxation, with the learned potential PET-MAD choosing the steps, 10 runs (138 to 165 atoms): 28 to 85 s each on 16 vCPUs (AMD EPYC, Intel Xeon).", "r²SCAN+rVV10 relaxation of a molecule in the DFT code, with the learned potential PET-MAD choosing the steps (27 atoms): 130 s on 8 vCPUs (Intel Xeon).", "r²SCAN+rVV10 single point of a molecule in the DFT code, with a search for lower electronic states (27 atoms): 140 s on 8 vCPUs (Intel Xeon).", "rev-vdW-DF2 single point, with a search for lower electronic states, 4 runs (111 to 165 atoms): 30 to 120 s each on 16 vCPUs (AMD EPYC, Intel Xeon).", "optB88-vdW single point, with a search for lower electronic states, 4 runs (111 to 165 atoms): 28 to 53 s each on 16 vCPUs (AMD EPYC, Intel Xeon).", "HSE06-D3(BJ) single point, with a search for lower electronic states (111 atoms): 16 s on one H200.", "ωB97M-V single point, with a search for lower electronic states (111 atoms): 22 s on one H200.", "HSE06-D3(BJ) single point, with a search for lower electronic states, 3 runs (111 to 165 atoms): 122 to 335 s each on 16 vCPUs (AMD EPYC, Intel Xeon).", "ωB97M-V single point, with a search for lower electronic states, 3 runs (111 to 165 atoms): 509 to 825 s each on 16 vCPUs (AMD EPYC, Intel Xeon).", "rev-vdW-DF2 single point of a molecule in the DFT code, with a search for lower electronic states (27 atoms): 81 s on 8 vCPUs (Intel Xeon).", "optB88-vdW single point of a molecule in the DFT code, with a search for lower electronic states (27 atoms): 83 s on 8 vCPUs (Intel Xeon).", "HSE06-D3(BJ) single point of a molecule in the DFT code, with a search for lower electronic states (27 atoms): 42 s on 16 vCPUs (AMD EPYC).", "ωB97M-V single point of a molecule in the DFT code, with a search for lower electronic states (27 atoms): 147 s on 16 vCPUs (Intel Xeon)."]}